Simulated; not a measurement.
{"formula": "Y2Mg2Ru", "space_group": "I4/mmm", "property": "phonon-limited electrical resistivity", "method": {"name": "Harmonic phonons and their coupling to the electrons by linear response in r²SCAN, without spin–orbit coupling, and then the Boltzmann equation, whose result our own script scales to the converged plasma energy", "program": "dft", "known_error": "In our tests it gave 0.35 to 1.6 times the measured resistivities of 37 compounds, and typically 0.85 times."}, "notes": ["The mesh of phonons stands for a supercell 16 Å wide. The electrons' smearing of 0.4 eV, with which the phonons were calculated, can hide a weak charge-density wave. For the sums over the Fermi surface, the phonons and their coupling were interpolated onto a much denser mesh.", "The resistivity that is given without an axis is the inverse of the conductivity's mean over directions, the mean free path is a mean too, and the plasma energy a root mean square.", "In our tests on 20 superconductors, λ in r²SCAN was typically 1.5 times the value inferred from experiment."], "caution": "Some of these results are doubtful; see the notes after them.", "values": {"resistivity_300K_microohm_cm": 12, "resistivity_by_axis_300K_microohm_cm": {"a": 14, "c": 9.4}, "resistivity_rise_300K_percent_per_K": 0.36, "resistivity_77K_microohm_cm": 1.9, "resistivity_of_8nm_wire_along_best_of_three_axes_300K_microohm_cm": 18, "current_weighted_mean_free_path_300K_nm": 14, "drude_lifetime_300K_fs": 20, "electronic_thermal_conductivity_by_wiedemann_franz_300K_W_per_m_K": 60, "plasma_energy_eV": 4.5, "plasma_energy_by_axis_eV": {"a": 4.2, "c": 5.1}, "root_mean_square_fermi_speed_1e6_m_per_s": 0.64, "states_of_both_spins_at_fermi_level_per_eV_per_atom": 0.46, "electron_phonon_coupling_lambda": 0.22, "transport_electron_phonon_coupling": 0.21, "phonon_energy_below_which_half_of_the_transport_coupling_lies_meV": 17, "phonon_energy_below_which_half_of_the_resistivity_at_77K_lies_meV": 15}, "structure": {"cell": {"a": 3.432, "c": 20.249}, "sites": [["Y", "4e", 0, 0, 0.4191], ["Mg", "4e", 0, 0, 0.2035], ["Ru", "2a", 0, 0, 0]], "relaxed_in": "r²SCAN", "starting_structure": "a calculated one from the Open Quantum Materials Database"}, "ground_state": {"method": "r²SCAN", "program": "dft", "energy_above_hull_meV_per_atom": 0, "magnetic_order": "none"}, "notes_on_the_results": {"notes": ["In μΩ cm, the resistivity is 1207 times the transport coupling, λ_tr, over the square of the plasma energy in eV, times 0.96 for how fully 300 K excites the phonons, and times 1.01 for the rest: the current favours the states that scatter least, and the bands change within kT of the Fermi level. The rise with temperature and the value at 77 K are by Ziman's formula, which at 77 K lay 10 to 80% above the full Boltzmann equation in our tests.", "The wire is a square one along c, the best of three directions at right angles, whose walls scatter every electron diffusely. Wires in other directions may differ: in our two tests on cubic metals, they gave up to 7% more in NiAl, and about twice as much in ReO₃.", "The mean free path isn't scaled to the converged plasma energy, and its convergence with the mesh for the Fermi surface wasn't checked. With an eighth of the points on the mesh for the Fermi surface, the resistivity comes out within 1%, and the wire's differs by 1%. The full mesh's density of states is within 3% of the converged one. The phonons' own mesh wasn't refined. The phonons were calculated directly at none of the wavevectors that would double the primitive cell, so an instability there could be missed."]}, "run_times": {"this_property": ["r²SCAN single point, 2 runs (5 atoms): 8 s (100 k-points) and 18 s (800 k-points) on 4 vCPUs (Intel Xeon).", "r²SCAN relaxation (5 atoms, 324 k-points, 3 steps): 17 s on 4 vCPUs (Intel Xeon).", "r²SCAN DFPT electron–phonon coupling with its ground state, Boltzmann resistivity and Eliashberg equations (5 atoms, 200 k-points, 25-point q-mesh, 5,400-point fine k- and q-mesh): 14 min on 16 vCPUs (Intel Xeon).", "Together these used 3.7 vCPU-hours."]}}